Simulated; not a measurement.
{"material": "amorphous Ga₀.₈Al₀.₂O₁.₅ on GaN", "family": "amorphous insulators on GaN and silicon carbide", "design": {"channel": "GaN", "host": "Ga", "guest": "Al", "share": 0.2, "nitrogen": 0}, "what": "one cell of amorphous Ga₀.₈Al₀.₂O₁.₅", "formula": "Al10Ga40O75", "method": "Quenched from the melt with the learned potential PET-MAD, which also gave the vibrations, and relaxed with its cell in r²SCAN (our DFT code). The gap with vibrations is from one snapshot, so its difference from the gap at rest is noisy. A gap is at Γ. It passes over one filled level for every 20 anions, and up to as many empty ones that are spread over fewer than ten atoms. The optical permittivity is from r²SCAN in VASP.", "check_against_measurements": {"summary": "Barriers for holes were compared with 18 photoemission values from three groups, mostly of simple oxides on GaN. A change of insulator within one group's values was 0.63 eV off, against 1.03 eV for predicting no change, but among the metal oxides alone it was hardly better than predicting no change. Barriers for electrons failed the same check (1.6 eV off, no better than no change), and oxynitrides, the interface's own dipole and the other properties are unchecked.", "properties": {"barrier for holes": {"bar": "missed, with an error in a change of 0.63 eV, where 0.5 was allowed and predicting no change gives 1.03", "least_change_taken_as_resolved": "0.65 eV"}}, "failed": {"barrier for electrons": "an error in a change of 1.63 eV, against a bar of 0.50 and 1.60 for predicting no change"}}, "known_limit": "Against 12 measured cases on GaN and SiC, ten of this method's conduction edges were within about 0.8 eV, as often high as low. MgO's was about 3 eV too low, and that of an oxide of Al and Ti 1.5 eV too high. So a change in the barrier for electrons between insulators was no better than predicting none.", "caveats": ["By our own rule, a cell is partly crystallised if its cations' strongest Bragg peak is over half a perfect crystal's. Glassy ones have 0.15 to 0.4 of it, and some lie between.", "The hybrid's gaps of these glasses can miss those of real films by about 2 eV either way. Silica's is 9.9 eV against a measured 8.9 (Afanas'ev and Stesmans, 2000), and MgO's barriers on GaN are 2.3 eV for holes and 0.1 for electrons, against a measured 1.2 and 2.8 (Supardan and colleagues, 2019)."], "quench_ps": 14.7, "partly_crystallised": false, "density_g_cm3": 4.635, "optical_permittivity_zz": 3.275, "gap_ev": {"r2scan": 2.667, "hse06": 3.819, "dielectric_dependent_pbe0": 5.117, "dielectric_dependent_pbe0_with_vibrations": 4.735}, "cations": {"Al": {"anions_around": 4.4, "median_bond_angstrom": 1.796}, "Ga": {"anions_around": 4.4, "median_bond_angstrom": 1.888}}, "largest_force_left_ev_angstrom": 0.052, "structure_from_learned_potential": {"lattice_angstrom": [[11.545, 0.0, 0.0], [0.0, 11.545, 0.0], [0.0, 0.0, 11.545]], "sites_fractional": [["Al", 0.5598, 0.7628, 0.0738], ["O", 0.1608, 0.1149, 0.1048], ["O", 0.6785, 0.7273, 0.1841], ["O", 0.0959, 0.7879, 0.9069], ["Ga", 0.3508, 0.7405, 0.6683], ["O", 0.3749, 0.1043, 0.0137], ["O", 0.107, 0.503, 0.1029], ["Al", 0.3293, 0.7869, 0.2292], ["O", 0.799, 0.0945, 0.8671], ["Ga", 0.6312, 0.3745, 0.0867], ["Ga", 0.275, 0.2464, 0.5853], ["O", 0.0617, 0.2662, 0.4833], ["O", 0.5829, 0.5227, 0.1313], ["Al", 0.4221, 0.2731, 0.3301], ["O", 0.7445, 0.5748, 0.7399], ["Ga", 0.8276, 0.9736, 0.396], ["O", 0.8731, 0.7787, 0.7707], ["O", 0.0724, 0.0463, 0.8975], ["O", 0.6513, 0.3502, 0.7458], ["O", 0.8977, 0.6328, 0.5365], ["O", 0.9263, 0.5962, 0.949], ["Ga", 0.0138, 0.5317, 0.4782], ["O", 0.2063, 0.7468, 0.1512], ["Ga", 0.2443, 0.3371, 0.8412], ["O", 0.7284, 0.5185, 0.4023], ["Ga", 0.9998, 0.7965, 0.3019], ["O", 0.7017, 0.068, 0.4285], ["O", 0.916, 0.1188, 0.0746], ["Ga", 0.7306, 0.5918, 0.085], ["O", 0.9601, 0.7114, 0.1627], ["Al", 0.4014, 0.2447, 0.054], ["Ga", 0.667, 0.8754, 0.2344], ["O", 0.4461, 0.7091, 0.1697], ["Al", 0.5824, 0.4686, 0.4457], ["Ga", 0.498, 0.751, 0.4392], ["O", 0.5365, 0.4993, 0.5987], ["Ga", 0.6985, 0.2592, 0.6183], ["Ga", 0.1501, 0.5225, 0.6853], ["O", 0.6346, 0.3151, 0.4833], ["O", 0.5669, 0.8782, 0.3625], ["Ga", 0.9031, 0.9681, 0.1147], ["Ga", 0.7736, 0.6712, 0.4466], ["Ga", 0.6798, 0.2198, 0.3495], ["O", 0.4334, 0.0415, 0.5254], ["O", 0.2907, 0.6054, 0.7117], ["Ga", 0.2349, 0.6056, 0.0955], ["O", 0.4996, 0.0182, 0.7989], ["Ga", 0.1793, 0.0002, 0.2153], ["O", 0.848, 0.8096, 0.3827], ["Ga", 0.542, 0.0275, 0.4183], ["O", 0.5007, 0.6874, 0.7725], ["O", 0.5677, 0.9197, 0.1175], ["O", 0.0525, 0.6615, 0.7119], ["O", 0.6451, 0.1171, 0.6619], ["Ga", 0.8952, 0.6295, 0.6986], ["O", 0.7927, 0.9737, 0.2341], ["Ga", 0.1576, 0.2294, 0.367], ["O", 0.3499, 0.2685, 0.1983], ["Al", 0.9257, 0.207, 0.4746], ["O", 0.6531, 0.7193, 0.5394], ["O", 0.4278, 0.2466, 0.6526], ["O", 0.3189, 0.5087, 0.1902], ["Ga", 0.2318, 0.3768, 0.1508], ["O", 0.4107, 0.426, 0.8303], ["Al", 0.4929, 0.8611, 0.8239], ["O", 0.8736, 0.8583, 0.0004], ["Ga", 0.9834, 0.7329, 0.0078], ["Ga", 0.9422, 0.1508, 0.9035], ["O", 0.52, 0.6067, 0.3848], ["O", 0.7183, 0.4551, 0.9752], ["O", 0.8883, 0.4017, 0.8119], ["O", 0.23, 0.3664, 0.6767], ["O", 0.5398, 0.2748, 0.0194], ["O", 0.8412, 0.2547, 0.3594], ["O", 0.1344, 0.4601, 0.8455], ["O", 0.0077, 0.2056, 0.7563], ["O", 0.1049, 0.8483, 0.4349], ["O", 0.2816, 0.3328, 0.0024], ["O", 0.0666, 0.6528, 0.339], ["O", 0.6534, 0.8793, 0.8156], ["O", 0.9647, 0.4614, 0.345], ["Ga", 0.6712, 0.0416, 0.8031], ["Ga", 0.2571, 0.7999, 0.9245], ["O", 0.4585, 0.826, 0.9685], ["Ga", 0.496, 0.3811, 0.7046], ["Ga", 0.1877, 0.7063, 0.4338], ["Ga", 0.9943, 0.5587, 0.2131], ["O", 0.2402, 0.1726, 0.8349], ["O", 0.1622, 0.0699, 0.3592], ["O", 0.031, 0.9284, 0.2096], ["Ga", 0.4816, 0.0945, 0.6612], ["Ga", 0.3871, 0.5797, 0.8391], ["O", 0.1957, 0.1055, 0.5994], ["O", 0.1661, 0.5752, 0.521], ["O", 0.4397, 0.8092, 0.5704], ["O", 0.8419, 0.511, 0.1711], ["O", 0.5267, 0.16, 0.3242], ["O", 0.0072, 0.4557, 0.6248], ["O", 0.0015, 0.2991, 0.9862], ["O", 0.8537, 0.2663, 0.5974], ["O", 0.3285, 0.7435, 0.3743], ["Al", 0.7443, 0.4441, 0.8288], ["Ga", 0.1057, 0.9958, 0.5051], ["O", 0.0764, 0.9409, 0.672], ["O", 0.301, 0.6445, 0.9544], ["Ga", 0.0333, 0.8161, 0.7593], ["O", 0.2593, 0.9338, 0.9997], ["Ga", 0.4147, 0.9618, 0.068], ["O", 0.331, 0.9397, 0.2144], ["Ga", 0.0356, 0.2154, 0.1165], ["Ga", 0.7675, 0.7996, 0.8905], ["Ga", 0.8125, 0.4147, 0.3024], ["Al", 0.9549, 0.3312, 0.6932], ["O", 0.6716, 0.6997, 0.9724], ["O", 0.9456, 0.0508, 0.4711], ["O", 0.3325, 0.844, 0.7854], ["O", 0.4894, 0.4073, 0.3375], ["O", 0.3021, 0.2696, 0.4278], ["Al", 0.2191, 0.0785, 0.9631], ["O", 0.6969, 0.3246, 0.2241], ["Ga", 0.9999, 0.454, 0.9342], ["O", 0.1098, 0.3023, 0.2306], ["Ga", 0.6111, 0.6311, 0.6645], ["Ga", 0.1208, 0.0898, 0.7446], ["Ga", 0.4706, 0.5519, 0.2407]]}, "structure_after_r2scan": {"lattice_angstrom": [[11.478, 0.016, 0.218], [0.016, 11.393, -0.008], [0.218, -0.008, 11.672]], "sites_fractional": [["Al", 0.5637, 0.7621, 0.0728], ["O", 0.1594, 0.1201, 0.0999], ["O", 0.684, 0.7268, 0.1775], ["O", 0.0929, 0.783, 0.9069], ["Ga", 0.3447, 0.7474, 0.6738], ["O", 0.3751, 0.1024, 0.0037], ["O", 0.1174, 0.51, 0.1102], ["Al", 0.3418, 0.7979, 0.243], ["O", 0.7932, 0.0982, 0.8716], ["Ga", 0.6347, 0.368, 0.088], ["Ga", 0.277, 0.246, 0.5793], ["O", 0.0609, 0.265, 0.4765], ["O", 0.5883, 0.5193, 0.1324], ["Al", 0.4219, 0.273, 0.3233], ["O", 0.738, 0.5766, 0.7402], ["Ga", 0.8264, 0.9706, 0.396], ["O", 0.8724, 0.782, 0.7716], ["O", 0.0719, 0.0434, 0.8964], ["O", 0.6455, 0.3517, 0.7426], ["O", 0.8964, 0.6276, 0.5373], ["O", 0.9147, 0.5944, 0.957], ["Ga", 0.0183, 0.5281, 0.4768], ["O", 0.2113, 0.7553, 0.1836], ["Ga", 0.2433, 0.3371, 0.8398], ["O", 0.7281, 0.5173, 0.4008], ["Ga", 0.008, 0.7966, 0.3002], ["O", 0.6981, 0.0652, 0.4309], ["O", 0.9146, 0.1202, 0.0745], ["Ga", 0.738, 0.5871, 0.0794], ["O", 0.9705, 0.7103, 0.1645], ["Al", 0.4003, 0.2437, 0.0492], ["Ga", 0.6669, 0.8747, 0.2313], ["O", 0.4496, 0.7111, 0.1731], ["Al", 0.5806, 0.4683, 0.4448], ["Ga", 0.5001, 0.7516, 0.446], ["O", 0.5333, 0.5024, 0.5971], ["Ga", 0.6958, 0.2604, 0.6145], ["Ga", 0.15, 0.5199, 0.6821], ["O", 0.6336, 0.3144, 0.4819], ["O", 0.5628, 0.8771, 0.3591], ["Ga", 0.9034, 0.9684, 0.1168], ["Ga", 0.7775, 0.6683, 0.4455], ["Ga", 0.6798, 0.2162, 0.3485], ["O", 0.4301, 0.0393, 0.5296], ["O", 0.283, 0.6124, 0.7209], ["Ga", 0.2412, 0.6182, 0.114], ["O", 0.4973, 0.0177, 0.7985], ["Ga", 0.1818, 0.9986, 0.2038], ["O", 0.8519, 0.8066, 0.3814], ["Ga", 0.5377, 0.0268, 0.4179], ["O", 0.4974, 0.6886, 0.7776], ["O", 0.5737, 0.9209, 0.1142], ["O", 0.0466, 0.6554, 0.7136], ["O", 0.6467, 0.1156, 0.6622], ["Ga", 0.8889, 0.6331, 0.6954], ["O", 0.7921, 0.9744, 0.2373], ["Ga", 0.1591, 0.229, 0.3589], ["O", 0.3505, 0.2692, 0.1942], ["Al", 0.9248, 0.206, 0.47], ["O", 0.6555, 0.7203, 0.5391], ["O", 0.4286, 0.246, 0.6471], ["O", 0.3244, 0.5102, 0.1947], ["Ga", 0.2322, 0.3824, 0.1474], ["O", 0.4054, 0.4282, 0.8294], ["Al", 0.4935, 0.8594, 0.8263], ["O", 0.8705, 0.8575, 0.0043], ["Ga", 0.9786, 0.7302, 0.0101], ["Ga", 0.939, 0.1492, 0.9053], ["O", 0.5202, 0.6074, 0.3861], ["O", 0.7231, 0.4475, 0.9737], ["O", 0.8844, 0.4037, 0.804], ["O", 0.2361, 0.368, 0.6743], ["O", 0.5427, 0.2704, 0.0197], ["O", 0.8419, 0.2503, 0.3567], ["O", 0.1299, 0.4586, 0.843], ["O", 0.0051, 0.2025, 0.7563], ["O", 0.1051, 0.8495, 0.4317], ["O", 0.2802, 0.3314, 0.9999], ["O", 0.0677, 0.6487, 0.3441], ["O", 0.6541, 0.8803, 0.8183], ["O", 0.9628, 0.4597, 0.3466], ["Ga", 0.6697, 0.0442, 0.8035], ["Ga", 0.2515, 0.8036, 0.9285], ["O", 0.4594, 0.8285, 0.9715], ["Ga", 0.4901, 0.383, 0.7011], ["Ga", 0.1892, 0.7074, 0.432], ["Ga", 0.9971, 0.5554, 0.216], ["O", 0.2398, 0.1708, 0.8308], ["O", 0.1642, 0.0681, 0.3504], ["O", 0.0305, 0.9316, 0.2078], ["Ga", 0.4823, 0.092, 0.6616], ["Ga", 0.3788, 0.5835, 0.844], ["O", 0.1923, 0.1067, 0.5943], ["O", 0.1708, 0.5764, 0.5208], ["O", 0.4493, 0.808, 0.5828], ["O", 0.8466, 0.5071, 0.1703], ["O", 0.5261, 0.1578, 0.3229], ["O", 0.0137, 0.4481, 0.6191], ["O", 0.9958, 0.3017, 0.9843], ["O", 0.8529, 0.2642, 0.595], ["O", 0.3357, 0.7556, 0.387], ["Al", 0.7378, 0.4429, 0.826], ["Ga", 0.1066, 0.9987, 0.4985], ["O", 0.082, 0.9355, 0.6719], ["O", 0.2975, 0.65, 0.9652], ["Ga", 0.0345, 0.8125, 0.7611], ["O", 0.2494, 0.9326, 0.014], ["Ga", 0.4196, 0.9639, 0.0665], ["O", 0.3402, 0.9501, 0.2144], ["Ga", 0.0329, 0.2205, 0.1137], ["Ga", 0.7667, 0.802, 0.8934], ["Ga", 0.813, 0.4117, 0.3004], ["Al", 0.9539, 0.3264, 0.6882], ["O", 0.6714, 0.6954, 0.9699], ["O", 0.944, 0.0483, 0.4691], ["O", 0.3302, 0.8498, 0.7931], ["O", 0.492, 0.406, 0.3369], ["O", 0.301, 0.2699, 0.4227], ["Al", 0.2177, 0.0778, 0.96], ["O", 0.6999, 0.319, 0.2223], ["Ga", 0.9884, 0.4526, 0.9239], ["O", 0.1078, 0.3042, 0.2271], ["Ga", 0.6073, 0.6338, 0.6641], ["Ga", 0.1209, 0.0861, 0.7424], ["Ga", 0.4753, 0.5517, 0.2433]]}, "run_times": ["r²SCAN and HSE06 on the channel's crystal in our DFT code (4 atoms): 11 s on 16 vCPUs (Intel Xeon).", "melt, quench and vibrations of the glass with PET-MAD, 6 runs (125 atoms): 2,249 to 2,821 s each on 4 vCPUs (AMD EPYC).", "r²SCAN relaxation of the glass in our DFT code, 6 runs (125 atoms): 115 to 425 s each on 16 vCPUs (AMD EPYC, Intel Xeon).", "levels of the glass in our DFT code, once with HSE06 and twice with dielectric-dependent PBE0, 6 runs (125 atoms): 427 to 849 s each on 16 vCPUs (AMD EPYC, Intel Xeon).", "melt and quench of the insulator on the channel with PET-MAD, 10 runs (302 atoms): 1,309 to 2,416 s each on 16 vCPUs (AMD EPYC, Intel Xeon).", "r²SCAN relaxation of the stack in our DFT code, 10 runs (392 atoms): 257 to 1,077 s each on 16 vCPUs (AMD EPYC, Intel Xeon)."]}